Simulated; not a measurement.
{"film": "amorphous In–Ga–Zn oxide (In:Ga:Zn = 2:1:1)", "defect": "an oxygen vacancy", "method": "Plane-wave PAW DFT in VASP 6.6.1, with the potentials In_d, Ga_d_GW, Zn, O and H, at 450 eV, in a periodic amorphous cell of about 72 metal atoms, made self-consistent at the one k-point (¼, ¼, ¼). Each run begins with a rough one in PBEsol, which in a charged cell gives a BRMIX warning, as it starts from neutral atoms. Every run is a single point at a structure that r²SCAN relaxed in our DFT code, in a cell that a learned potential had quenched. A defect's structure is a minimum from a search about one site. It needn't be the lowest there, nor its charge the stable one. The cell has one defect for about 100 O, and a uniform background cancels any charge. Its O are matched to the perfect film's by the least movement, which also names any vacant site, and a distance from the defect is from the nearest of that site and its H. r²SCAN and LAK are meta-GGAs, and HSE06 is a screened hybrid. A quadrupole coupling, as NMR sees it, is C_Q = eQV_zz/h, where V_zz is the largest principal value in size of the electric field gradient at the nucleus, with the atoms at rest and no spin. η is that tensor's asymmetry, from 0 to 1, and near 1 the sign of C_Q means little. Q is 2.85783 for ²H, −25.58 for ¹⁷O, 772 for ¹¹⁵In, 107 for ⁷¹Ga and 122 for ⁶⁷Zn, in mb (Pyykkö, Mol. Phys. 116, 1328, 2018), the last good to 8%. The cores are frozen, so their polarisation is left out. The atoms described are any H, any hydroxyl's O, the nearest metal to any H on metal and, where electrons are trapped, the nearby metal or pair of metals whose spheres gain most s electrons in r²SCAN. Beside an H, those must also match the metals that hold the electrons in our DFT code. If that leaves no O or no metal, the most changed one is added, which is that within 4 Å whose 1s level the defect moves most, up or down. In, Ga and Zn count as bonded to O within 2.65, 2.35 and 2.5 Å, and to H within 2.45, 2.2 and 2.25, and H to O within 1.3.", "film's_making": "The film is modelled by 8 cubic, periodic and stoichiometric cells of 171 atoms, with no surface and no hydrogen of their own. A learned potential cooled each from a melt, at 10 K/ps from 1,900 to 700 K, at no pressure. r²SCAN relaxed the cells to zero pressure, though a cube keeps a shear stress of about 1 GPa, and aged them: it put a vacancy (neutral, and +2) or a proton at each O, or a hydride beside each metal atom, relaxed, undid that and relaxed again, and kept any form that was over 0.04 eV lower with no O–O or metal–metal bond. A wider search can still find lower ones. A sputtered or ALD film isn't made so, and its structure may differ.", "known_errors": "Against PySCF's r²SCAN with all electrons in 11 small molecules, the gradients at In, Ga and Zn were on average 10 to 12% too small with the usual potentials, and 2 to 4% with semicore ones, which free the next s and p shells. With either they were about 4% too small at O, and 3% too large at H. In four cells of amorphous InGaZnO₄, semicore potentials raised In's by 10%, Ga's by 9% and Zn's by 4%. No value here is corrected for that. In five defects' cells with the usual potentials, a cutoff of 600 eV or four k-points moved an element's in r²SCAN by under 1% on average. No larger cell was tried, and no second code has repeated a film.", "lab_check": "Against seven measured couplings of Zn, Ga and O in crystalline oxides and hydroxides, r²SCAN's median miss was 20%, which misses our bar of 15%, LAK's 20% and HSE06's 18%. r²SCAN's were 20 to 26% too small at three Ga, 43% at the one Zn, and up to 17% too large at three O. With semicore potentials, which we tried afterwards, its median miss was 18%. We found none at In or H, or in a film.", "series": "Quadrupole couplings: oxygen vacancies in amorphous In–Ga–Zn oxide (In:Ga:Zn = 2:1:1)", "cell": {"name": "cell 3, site 80", "atoms_with_no_defect": "In36 Ga18 Zn18 O99", "side_Å": 13.0, "film's_density_g/cm³": 6.1}, "charge": "+2", "metals_about_the_vacant_site_in_the_perfect_film": "In2Ga", "atoms_within_4_Å_of_the_defect_or_described_below,_by_their_numbers_in_this_cell,_xyz_in_Å": "the vacant site: 0.00 0.00 0.00; O 99: 0.35 1.90 1.08; In 24: 0.41 0.12 2.21; O 113: 1.46 -1.38 1.12; Ga 52: 1.98 -1.24 -0.57; O 133: 0.66 -1.41 -1.86; In 35: -1.52 -1.23 -1.47; In 6: 1.34 2.21 -0.79; O 90: 2.59 0.44 -1.17; O 94: 0.24 1.44 -2.50; O 123: -1.24 -2.63 0.13; O 77: -2.42 0.61 -2.00; O 105: -0.65 -1.62 2.73; Ga 48: -1.44 2.14 -2.31; O 103: -1.10 3.32 -0.90; O 166: -3.24 1.44 1.12; In 22: 0.70 -3.11 2.00; O 157: -0.96 1.27 3.41; In 28: 2.03 -0.37 -3.19; O 110: 2.97 2.43 0.60", "about_this_form": ["A wider search in r²SCAN has since found a lower form at this site and charge.", "The film doesn't go back once this defect is undone, so its changes include a lasting rearrangement."], "nuclei": [{"nucleus": "¹⁷O of atom 94", "is": "the most changed O within 4 Å", "neighbours_(and_how_many_O_each_metal_has)": "Ga at 1.83 Å (4 O), Zn at 1.92 Å (4 O), In at 2.17 Å (5 O), In at 2.63 Å (6 O)", "from_the_defect_Å": 2.9, "in_the_perfect_film": "Ga at 1.80 Å (4 O), Zn at 1.88 Å (4 O), In at 2.17 Å (6 O)", "moved_from_there_Å": 0.09, "in_the_perfect_film_in_r²SCAN": {"C_Q_MHz": 3.85, "η": 0.33}, "C_Q_MHz": {"r²SCAN": 4.31, "LAK": 4.06, "HSE06": 4.49}, "η": {"r²SCAN": 0.3, "LAK": 0.32, "HSE06": 0.28}}, {"nucleus": "⁷¹Ga of atom 52", "is": "the most changed metal within 4 Å", "neighbours": "O at 1.77, 1.86, 1.87 and 1.88 Å; nearest metal In at 2.76 Å", "from_the_defect_Å": 2.41, "in_the_perfect_film": "O at 1.80, 1.82, 1.84 and 1.90 Å; nearest metal In at 3.05 Å", "moved_from_there_Å": 0.55, "in_the_perfect_film_in_r²SCAN": {"C_Q_MHz": 17.3, "η": 0.57}, "C_Q_MHz": {"r²SCAN": -17.5, "LAK": -17.6, "HSE06": -18.2}, "η": {"r²SCAN": 0.35, "LAK": 0.35, "HSE06": 0.35}}], "other_atoms_within_4_Å": {"columns": "the atom (and its neighbours), its distance from the defect in Å, C_Q in MHz in the perfect film in r²SCAN, the same here in r²SCAN, LAK and HSE06, and η here in r²SCAN", "rows": ["O 99 (In3, was In4) 2.21 2.61 6.11 5.68 6.45 0.16", "In 24 (5 O) 2.25 -71 175 172 184 0.89", "O 113 (In2Ga) 2.30 5.61 4.92 4.57 5.14 0.25", "O 133 (In3Ga) 2.43 4.81 3.73 3.53 3.89 0.85", "In 35 (5 O, was 6 O) 2.45 305 124 123 128 0.81", "In 6 (5 O, was 6 O) 2.70 -93 195 193 205 0.77", "O 90 (In2Ga2, was InGa2) 2.87 3.36 -2.35 -2.26 -2.47 0.32", "O 123 (In3, was In4) 2.91 2.45 4.08 3.89 4.25 0.53", "O 77 (In2Ga) 3.20 5.76 6.03 5.50 6.34 0.42", "O 105 (In3) 3.24 4.53 3.57 3.26 3.81 0.14", "Ga 48 (4 O) 3.46 21.5 18.0 17.9 18.5 0.45", "O 103 (InGa2, was In2Ga2) 3.61 -2.53 -3.49 -3.42 -3.53 0.72", "O 166 (In3) 3.72 3.80 3.76 3.43 3.96 0.52", "In 22 (5 O, was 6 O) 3.76 -254 249 248 262 0.32", "O 157 (In3Zn, was In3) 3.76 2.83 -1.03 -0.92 -1.15 0.56", "In 28 (6 O, was 5 O) 3.79 -227 183 180 190 0.87", "O 110 (In2Ga, was In3Ga) 3.88 3.22 4.94 -4.57 5.21 0.97"]}, "run_times": ["r²SCAN ground state, with core levels and field gradients, in VASP, 2 runs (170 to 171 atoms): 603 to 623 s each on 16 vCPUs (AMD EPYC, Intel Xeon).", "LAK ground state, with core levels and field gradients, in VASP (170 atoms): 1,722 s on 16 vCPUs (Intel Xeon).", "HSE06 ground state, with core levels and field gradients, in VASP (170 atoms): 2,451 s on 16 vCPUs (Intel Xeon)."]}